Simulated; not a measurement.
{"formula": "Ni5Pt3", "space_group": "Cmmm", "property": "orbital make-up of the electronic states", "method": {"name": "r²SCAN, with Löwdin's projections of the states", "program": "our DFT code", "known_error": "In our tests on 61 crystals, our DFT code and VASP agreed within 0.05 eV on a centre and 1 point on a share nine times in ten, but another choice of orbitals often changes a share by 10 to 60% of itself, and typically moves a centre by 0.1 eV, or by 0.3 for an early metal's d and 0.7 for a metal's p."}, "notes": ["Our DFT code projects the states on free atoms' orbitals, made orthogonal by Löwdin's method, and our own script averages over energy, so counts and shares are approximate.", "A shell's centre is the mean energy of the middle 80% of its filled states, over all its element's atoms, and its marks are the means around their 10% and 90% points. Its count includes its share of the bonds, so a formally empty shell has one too.", "Energies are from the Fermi level, and states are counted down to −12 eV. A shell may have gaps between its marks, so its centre is a mean and needn't be a level. Weight in a distant band can pull a mark far out, and the centre too.", "Densities of states are of both spins, and are converged to about 5%, except beside narrow peaks and in dips. Those at the Fermi level are averaged over about 0.1 eV, so beside a steep edge they take in its tail.", "The rest of the states lies in shells that aren't named, such as most elements' outer s, or in no orbital, as between the atoms. Most metals' empty p shells aren't projected on, so their neighbours' counts and shares take in part of that weight.", "These states are calculated without spin–orbit coupling, which would split Pt 5d.", "The remaining notes are on the crystal's structure and ground state.", "r²SCAN can give a metal moments that are too large, or that the real one lacks, and can choose the wrong order."], "structure": {"cell": {"a": 7.197, "b": 7.467, "c": 3.736}, "sites": [["Ni", "2a", 0, 0, 0], ["Ni", "4e", 0.25, 0.25, 0], ["Ni", "4h", 0.2504, 0, 0.5], ["Pt", "2b", 0.5, 0, 0], ["Pt", "4j", 0, 0.2387, 0.5]], "relaxed_in": "r²SCAN", "starting_structure": "a calculated one from the Alexandria database"}, "values": {"filled_shells": {"Ni 3d": {"electrons_per_atom": 8.7, "centre_eV": -2.14, "lower_mark_eV": -4.4, "upper_mark_eV": -0.6}, "Pt 5d": {"electrons_per_atom": 9.0, "centre_eV": -3.84, "lower_mark_eV": -6.0, "upper_mark_eV": -1.0}}, "states_at_the_fermi_level_per_eV_per_atom": 1.24, "mean_states_per_eV_per_atom_in_ranges_from_the_fermi_level": {"−1.5 to 0 eV": 1.67, "−0.3 to 0 eV": 1.14, "0 to 0.3 eV": 1.08, "0 to 1.5 eV": 0.64}, "shares_at_the_fermi_level_percent": {"Ni 3d": 75, "Pt 5d": 17, "the rest": 8}, "states_at_the_fermi_level_per_eV_per_atom_of_its_element": {"Ni 3d": 1.5, "Pt 5d": 0.57}}, "ground_state": {"method": "r²SCAN", "program": "our DFT code", "energy_above_hull_meV_per_atom": 13, "magnetic_order": "ferromagnetic"}, "notes_on_the_results": {"notes": ["Within 1.5 eV of the Fermi level the density of states, per eV and atom and averaged over about 0.1 eV, is highest (2.50) at −1.25 eV. Within 1.5 eV of the Fermi level it is lowest (0.25) at the upper end of that range."]}, "run_times": {"this_property": ["Our DFT code, r²SCAN single point with density of states (8 atoms, 490 k-points, 3,042-point k-mesh for the density of states, spin-polarised): 68 s on 16 vCPUs (AMD EPYC)."]}}